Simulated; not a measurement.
{"formula": "LiAu6In", "space_group": "P-6m2", "property": "plasma frequency and Fermi velocity", "method": {"name": "r²SCAN", "program": "The DFT code and BoltzTraP2 26.3.1", "known_error": "In our tests on 28 metals, its plasma frequencies missed the measured ones by 13% in the median and were mostly too high, most of all in the magnets Fe and FeSn, at 1.7 and 2.6 times the measured."}, "notes": ["BoltzTraP2 interpolated the bands from 784 irreducible k-points. The sums over the Fermi surface are at 300 K, without spin–orbit coupling. The plasma frequency is Drude's, unscreened. All electrons are taken to have one mean free path λ, which isn't calculated. Correlations that make electrons heavier are left out."], "values": {"plasma_frequency_eV": 6.79, "rms_fermi_velocity_1e5_m_per_s": 10.8, "resistivity_times_mean_free_path_1e-16_ohm_m2": 12.1, "lowest_plasma_frequency_eV": 6.41, "highest_plasma_frequency_eV": 7.5, "resistivity_times_mean_free_path_along_best_axis_1e-16_ohm_m2": 10.6, "resistivity_times_mean_free_path_along_worst_axis_1e-16_ohm_m2": 13.0}, "structure": {"cell": {"a": 5.805, "c": 4.787}, "sites": [["Li", "1a", 0, 0, 0], ["Au", "3j", 0.5008, 0.4992, 0], ["Au", "3k", 0.8361, 0.1639, 0.5], ["In", "1d", "1/3", "2/3", 0.5]], "relaxed_in": "r²SCAN", "starting_structure": "a calculated one from the Alexandria database"}, "ground_state": {"method": "r²SCAN", "program": "dft", "energy_above_hull_meV_per_atom": 5, "magnetic_order": "none"}, "notes_on_the_results": {"notes": ["The plasma frequency is 6.41 eV in the ab plane and 7.50 along c, with a root mean square of 6.79. On their own k-mesh, these sums have 0.27 states per eV and atom at the Fermi level.", "The resistivity times λ is 13.0 × 10⁻¹⁶ Ω m² in the ab plane and 10.6 along c, with a harmonic mean of 12.1."]}, "run_times": {"this_property": ["r²SCAN single point with band energies, 2 runs (8 atoms, 392 k-points): 20 s (bands at 60 k-points) and 33 s (bands at 152 k-points) on 4 vCPUs (Intel Xeon).", "r²SCAN single point with band energies, 5 runs (8 atoms, 392 k-points): from 13 s (bands at 300 k-points) to 35 s (bands at 784 k-points) on 16 vCPUs (Intel Xeon), summing to 1.9 min.", "BoltzTraP2, band interpolation and Boltzmann transport, 4 runs (8 atoms, 5 bands): from 8 s (152 irreducible k-points) to 10 s (784 irreducible k-points) on 4 vCPUs (AMD EPYC), summing to 35 s.", "Together these used 36 vCPU-minutes."]}}